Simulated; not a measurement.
{"formula": "Rh5IrPt2", "space_group": "I4/mmm", "property": "plasma frequency and Fermi velocity", "method": {"name": "r²SCAN", "program": "The DFT code and BoltzTraP2 26.3.1", "known_error": "In our tests on 28 metals, its plasma frequencies missed the measured ones by 13% in the median and were mostly too high, most of all in the magnets Fe and FeSn, at 1.7 and 2.6 times the measured."}, "notes": ["BoltzTraP2 interpolated the bands from 3159 irreducible k-points. The sums over the Fermi surface are at 300 K, without spin–orbit coupling. The plasma frequency is Drude's, unscreened. All electrons are taken to have one mean free path λ, which isn't calculated. Correlations that make electrons heavier are left out."], "structure": {"cell": {"a": 3.833, "c": 15.425}, "sites": [["Rh", "2a", 0, 0, 0], ["Rh", "8g", 0, 0.5, 0.1204], ["Ir", "2b", 0, 0, 0.5], ["Pt", "4e", 0, 0, 0.2492]], "relaxed_in": "r²SCAN", "starting_structure": "a calculated one from the Alexandria database"}, "values": {"plasma_frequency_eV": 7.25, "rms_fermi_velocity_1e5_m_per_s": 4.97, "resistivity_times_mean_free_path_1e-16_ohm_m2": 5.0, "lowest_plasma_frequency_eV": 6.6, "highest_plasma_frequency_eV": 7.55, "resistivity_times_mean_free_path_along_best_axis_1e-16_ohm_m2": 4.6, "resistivity_times_mean_free_path_along_worst_axis_1e-16_ohm_m2": 6.05}, "ground_state": {"method": "r²SCAN", "program": "dft", "energy_above_hull_meV_per_atom": 3, "magnetic_order": "none"}, "notes_on_the_results": {"notes": ["The plasma frequency is 7.55 eV in the ab plane and 6.60 along c, with a root mean square of 7.25. On their own k-mesh, these sums have 1.15 states per eV and atom at the Fermi level.", "The resistivity times λ is 4.60 × 10⁻¹⁶ Ω m² in the ab plane and 6.05 along c, with a harmonic mean of 5.00."]}, "run_times": {"this_property": ["r²SCAN single point with band energies, 2 runs (8 atoms, 400 k-points): 13 s (bands at 72 k-points) and 16 s (bands at 161 k-points) on 4 vCPUs (AMD EPYC).", "r²SCAN single point with band energies, 11 runs (8 atoms, 400 k-points): from 11 s (bands at 533 k-points) to 17 s (bands at 789 k-points) on 16 vCPUs (AMD EPYC), summing to 2.4 min.", "BoltzTraP2, band interpolation and Boltzmann transport, 5 runs (8 atoms): from 7 s (12 bands, 72 irreducible k-points) to 1.9 min (14 bands, 3,159 irreducible k-points) on 4 vCPUs (AMD EPYC), summing to 2.9 min.", "Together these used 52 vCPU-minutes."]}}